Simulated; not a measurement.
{"formula": "SrY2S4", "space_group": "Cmcm", "property": "point defect", "of": {"defect": "Li on Sr's site"}, "method": {"name": "DD-RSH-CAM supercell at one k-point, with the atoms held where r²SCAN+rVV10 left them after a search in PBEsol, and corrected for its size", "program": "VASP 6.6.1, with our DFT code for the band gap and the permittivities, and pydefect 0.10.1 for the correction", "known_error": "Four deep acceptors' levels were 0.4 to 1.2 eV deeper than measured."}, "notes": ["Charges from +1 to −1 were calculated, in a supercell of 70 atoms whose images lie 11.8 Å apart. There, at one mean-value k-point, away from Γ, VASP relaxed ten defect structures with PBEsol, and then, with r²SCAN+rVV10, the best at each charge that the defect held. A relaxation stops, often at its first step in the second functional, once it is predicted to gain under 4 meV more in the first or 8 meV in the second, and that gain is counted. One that runs out of steps may have up to 50 meV left. The size correction (after Kumagai and Oba) uses a static permittivity of 14 to 34 by axis.", "This Li has no valence electron left to give once the defect's charge is −1, so at +1 the further holes are on the host's atoms. Only the nearest neighbours are listed, so longer bonds may be left out.", "The remaining notes are on the crystal's structure and ground state.", "The gap in r²SCAN+rVV10 is typically 20 to 30% too narrow, by our tests."], "caution": "The crystal's structure or ground state is in some doubt; see the notes after the results.", "values": {"host_band_gap_eV": 2.73, "stable_charges": [1, -1], "transition_levels": [{"charges": "+1/-1", "above_valence_band_eV": 1.18, "below_conduction_band_eV": 1.55}]}, "structure": {"cell": {"a": 3.956, "b": 12.995, "c": 13.351}, "sites": [["Sr", "4c", 0, 0.1124, 0.25], ["Y", "8f", 0, 0.3657, 0.0692], ["S", "4a", 0, 0, 0], ["S", "4c", 0, 0.4491, 0.25], ["S", "8f", 0, 0.2701, 0.615]], "relaxed_in": "r²SCAN+rVV10", "starting_structure": "a calculated one from the Alexandria database"}, "ground_state": {"method": "r²SCAN+rVV10", "program": "our DFT code", "energy_above_hull_meV_per_atom": 15, "magnetic_order": "none"}, "notes_on_the_results": {"notes": ["VASP then ran DD-RSH-CAM on three of the defect's structures and on the perfect cell, with the atoms held. Those are the states that were stable in r²SCAN or might become so, and the hybrid hasn't tested any other charge. The valence-band top is the perfect cell's highest level, moved by r²SCAN's step from its k-point to the true top, and the gap of 2.7 eV is DD-RSH-CAM's by our DFT code. DD-RSH-CAM's share of exact exchange falls from 100% at short range to 18% at long range, which is the inverse of the crystal's electronic permittivity, and is half way between at 0.4 Å.", "As the Fermi level rises through the gap, the defect's charge goes from +1 to −1. (+1/−1) lies 1.18 eV above the valence-band top and 1.55 eV below the conduction-band bottom. It takes more than one electron at once (negative U), and there the charge 0 lies 0.42 eV higher.", "Counting from the valence-band top, the study from r²SCAN+rVV10's energies, in HSE06's gap of 2.2 eV, has (+1/−1) at 0.82 eV. That puts (+1/−1) 1.42 eV below HSE06's conduction-band bottom.", "At a charge of −1, it has 5 S at 2.48 to 3.11 Å, where Sr had 6 S at 2.90 to 3.08 Å (of which 2 S are now 4.04 Å away), and lies 1.1 Å off the site. At a charge of +1, it has 6 S at 2.78 to 2.86 Å, where Sr had 6 S at 2.90 to 3.08 Å, and lies 0.6 Å off the site, and 2 S atoms have moved 0.9 Å towards the defect's site, and two S have formed a bond of 2.11 Å.", "The remaining notes are on the crystal's structure and ground state.", "The crystal lies 15 meV per atom above another structure of this formula, one from the Materials Project in space group Pnma."]}, "run_times": {"this_property": ["Our DFT code, r²SCAN DFPT permittivity and Born charges with their ground state (14 atoms, 48 k-points, further k-points of its own for the field's response): 25 s on 16 vCPUs (AMD EPYC).", "Our DFT code, RPA@r²SCAN dielectric matrix at one q-point with its ground state (14 atoms, 3 k-points, 1,432 empty bands, 150 eV screening cutoff): 31 s on 16 vCPUs (AMD EPYC).", "Our DFT code, DD-RSH-CAM single point (14 atoms, 24 k-points): 43 s on 16 vCPUs (AMD EPYC).", "Our DFT code, DD-RSH-CAM's screened stand-in single point with band energies (14 atoms, 24 k-points, bands at 1 k-point): 57 s on 16 vCPUs (AMD EPYC).", "Our DFT code, r²SCAN single point, 2 runs (14 atoms): 8 s (24 k-points) and 19 s (180 k-points) on 4 vCPUs (AMD EPYC).", "Our DFT code, r²SCAN single point with band energies (14 atoms, 24 k-points, bands at 82 k-points): 12 s on 16 vCPUs (AMD EPYC).", "Our DFT code, r²SCAN single point with band energies, 3 runs (14 atoms): from 11 s (24 k-points, bands at 10 k-points) to 17 s (96 k-points, bands at 4 k-points) on 4 vCPUs (AMD EPYC), summing to 42 s.", "Our DFT code, HSE06 single point with band energies (14 atoms, 24 k-points, bands at 1 k-point): 65 s on 16 vCPUs (AMD EPYC).", "Our DFT code, r²SCAN DFPT Γ-point phonons, permittivity and Born charges with their ground state (14 atoms, 48 k-points, further k-points of its own for the field's response): 69 s on 16 vCPUs (AMD EPYC).", "Our DFT code, r²SCAN DFPT Γ-point phonons with their ground state (14 atoms, 192 k-points): 68 s on 16 vCPUs (AMD EPYC).", "pydefect, finite-size charge corrections, 24 runs: 2 to 4 s each on 4 vCPUs, summing to 57 s.", "Its runs, timed or not, include those on the perfect crystal, and the semilocal search for the defect's structures."]}}